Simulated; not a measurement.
{"formula": "Ag4MnSe4", "space_group": "I-42m", "property": "lattice thermal conductivity", "of": {"temperature_K": 300}, "method": {"name": "harmonic phonons by finite displacements in r²SCAN", "program": "Our DFT code for the forces and phonopy 4.13 for the interpolation, with our own scripts for the force constants and sums", "known_error": "In our tests of r²SCAN, 11 of 136 crystals with a measured structure had an imaginary mode, and in 7 crystals whose lowest mode was at 20i to 73i cm⁻¹, VASP's lay within 9 cm⁻¹ of it."}, "notes": ["The electrons are smeared by 0.15 eV, which weakens any anomaly that comes from the Fermi surface.", "The k-points can move a metal's low modes far: in our tests a denser mesh raised one by half in one metal, and made a large imaginary one real in another.", "The remaining notes are on the crystal's structure and ground state.", "r²SCAN can give a metal moments that are too large, or that the real one lacks, and can choose the wrong order."], "caution": "Some of these results are doubtful; see the notes after them.", "structure": {"cell": {"a": 6.076, "c": 10.967}, "sites": [["Ag", "4c", 0, 0.5, 0], ["Ag", "4e", 0, 0, 0.369], ["Mn", "2a", 0, 0, 0], ["Se", "8i", 0.2037, 0.2037, 0.1477]], "relaxed_in": "r²SCAN", "starting_structure": "a calculated one from the Alexandria database"}, "values": {"conductivity_W_per_m_K": null}, "ground_state": {"method": "r²SCAN", "program": "our DFT code", "energy_above_hull_meV_per_atom": 82, "magnetic_order": "ferromagnetic"}, "notes_on_the_results": {"notes": ["No conductivity was calculated, since the Boltzmann equation needs every phonon to be real.", "The imaginary modes weren't calculated again with more k-points, although too few can make one where the bands are steep.", "There are imaginary modes at 4 of the 4 wavevectors that were calculated. The lowest calculated mode is 37i cm⁻¹ at Γ. It has 87% of its kinetic energy on Ag and 12% on Se, and moves the atoms mostly perpendicular to c. Ag moves furthest. So in r²SCAN the crystal would distort at 0 K, but that functional can invent such a mode in a magnetic metal. In our test it gave a stable ferromagnet (hcp Co) a mode of about 250i cm⁻¹ in two codes, where PBEsol has a real one at 266 cm⁻¹."]}, "run_times": {"this_property": ["Our DFT code, r²SCAN single point (9 atoms, 288 k-points, spin-polarised): 40 s on 4 vCPUs (Intel Xeon).", "Our DFT code, r²SCAN single point, 39 runs (spin-polarised): from 28 s (9 atoms, 288 k-points) to 4.1 min (18 atoms, 144 k-points) on 16 vCPUs, summing to 72 min.", "phonopy, phonon spectrum and thermal properties from given force constants (9 atoms): 1 s on 4 vCPUs (AMD EPYC).", "phonopy, phonon density of states from given force constants (9 atoms): 1 s on 4 vCPUs (AMD EPYC).", "Together these used 19 vCPU-hours."]}}